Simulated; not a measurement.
{"formula": "YRe4B4", "space_group": "P4_2/nmc", "property": "optical response and colour of a metal", "method": {"name": "r²SCAN", "program": "dft", "known_error": "In our tests on 21 metals, its reflectance near 633 nm missed the measured one by 4 percentage points in the median, but by 19 to 28 in copper, TiN and AuAl₂, and in an earlier test by 38 in VN."}, "notes": ["The spectrum is that of independent particles, without local fields or spin–orbit coupling. The free electrons' damping isn't calculated, but taken as 0.1 eV. The transitions between bands are smeared by 0.1 eV, and their lifetimes, which would smooth peaks and dips, are left out.", "A reflectance is a flat surface's at normal incidence, and the colour is that of its mirror reflection in daylight. They and ε are means over polarisations. The film is free-standing and has that mean ε, and the sunlight is AM1.5G. The sphere is far smaller than the wavelength, and a value for a range is a mean over photon energy.", "The lowest plasmon is taken as the first energy at which ε₁ rises through zero with an ε₂ under 2, or under 5 if that zero is sharp. The strongest peak of energy loss can lie far higher. Over 8 eV ε₁ often grazes zero, so the plasmon can be many eV wide, and another zero could have counted. Its energy hasn't been tested against measurement."], "structure": {"origin_choice": 2, "cell": {"a": 5.327, "c": 7.694}, "sites": [["Y", "2a", 0.75, 0.25, 0.75], ["Re", "8g", 0.25, 0.5002, 0.61], ["B", "8g", 0.25, 0.0798, 0.8917]], "relaxed_in": "r²SCAN", "starting_structure": "a calculated one from the Materials Project"}, "values": {"unscreened_plasma_energy_of_free_electrons_eV": 3.41, "least_unscreened_plasma_energy_over_polarisations_eV": 1.95, "polarisation_of_plasmon_and_onset": "across c", "lowest_plasmon_eV": 22.08, "interband_onset_eV": null, "reflectance_percent": {"450 nm": 51, "550 nm": 56, "633 nm": 57, "650 nm": 56}, "permittivity_at_633_nm": {"ε1": 1.1, "ε2": 23}, "interband_ε2": {"0.5 eV": 111, "0.75 eV": 77, "1 eV": 46, "1.25 eV": 26, "1.5 eV": 23, "2 eV": 23, "3 eV": 13, "5 eV": 12}, "colour_CIELAB": {"L*": 80, "a*": -1, "b*": 5, "C*": 5}, "sunlight_absorbed_by_an_opaque_piece_percent": 39, "daylight_through_a_10_nm_film_percent": 21, "width_of_hyperbolic_range_eV": 0.0, "absorption_of_a_small_sphere_in_water_um2_per_um3": {"400 to 700 nm": 15, "700 to 1350 nm": 4.8}, "mean_interband_ε2_from_800_to_2500_nm": 52}, "ground_state": {"method": "r²SCAN", "program": "dft", "energy_above_hull_meV_per_atom": 238, "magnetic_order": "none"}, "notes_on_the_results": {"notes": ["The free electrons' plasma energy is 3.41 eV (3.9 across c and 1.9 along c). The plasmon is given for light polarised across c, where the crystal conducts best. That polarisation's ε₁ first rises through zero at 3.03 eV, but with an ε₂ of 11 that is too damped to count as a plasmon. The lowest zero that is sharp, or has little loss, is the plasmon at 22.08 eV.", "For light polarised across c, the ε₂ of the transitions between bands is already over 1 at 0.3 eV, the lowest energy that is looked at, so no onset is given. A clear window, in which it stays under 1 just above the plasmon, is looked for only where the plasmon lies under 5 eV.", "At 633 nm, by axis, ε is −4.5 + 24i across c and 12 + 22i along c. Depending on the polarisation, it reflects 60% across c and 51% along c, a contrast of 10 points by the unrounded values.", "The absorption of a small sphere of it in water has no strong, clear peak between 0.5 and 5 eV, but rises to 35 μm² per μm³ by 5 eV. The sphere's plasmon needs ε₁ near −3.5 and a small ε₂.", "From 1.14 eV to 3.02 eV, ε₁ is negative for one polarisation and positive for another, and that is the widest of several such stretches. But to count as hyperbolic it has to be larger in size than ε₂ in both, and no such range is 0.05 eV wide. Within that stretch it comes nearest at 2.52 eV, where ε is −4.4 + 15i across c and 5.5 + 19i along c."]}, "run_times": {"this_property": ["r²SCAN single point with independent-particle optics (18 atoms, 256 k-points, 206 bands, k·p interpolation between the k-points): 2.0 min on 4 vCPUs (AMD EPYC)."]}}